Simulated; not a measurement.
{"property": "energy of a planar fault", "host": "Al", "host_structure": "fcc", "fault": "intrinsic stacking fault on (1 1 1)", "condition": "−3% of normal strain", "series": ["The intrinsic stacking fault on (1 1 1) in fcc Al, by normal strain"], "definition": "The energy is the excess over the perfect crystal, for each unit of the fault's area. The strain lies along the normal, with the plane's lattice held. Every functional's energy is at r²SCAN's constant normal stress, and counts the work done against that, which is most of the strain's effect, so their agreement on it says little.", "method": "r²SCAN, with plane waves and PAW, in a periodic cell of 11 atoms with no vacuum, and one fault in its 25 Å. The stacking defines the structure, so none was searched for. The atoms and the cell relaxed along the normal, keeping the threefold symmetry. The plane waves faded out smoothly about a cutoff of 300 eV, with Gaussian smearing of 0.2 eV, and energies are taken to zero width. It was relaxed on 22×22×3 k-points, and its energy is on 39×39×5. The DFT code's search for lower electronic states ran on each final structure, and included magnetic ones. PBEsol, RPBE and LDA repeated it as single points on r²SCAN's structures, at 300, 300 and 300 eV. The structures were scaled by 1.005 for PBEsol, 1.018 for RPBE and 0.997 for LDA, which brings the pure host to that functional's own volume. There is no spin–orbit coupling, and no vibration or temperature. Neighbours are listed out to 3.45 Å, or to 1.22 times the nearest one's distance if that is more.", "known_errors": "Against measured intrinsic faults in eight fcc metals, three of them from compilations, the median error was 7% (11 mJ/m²) in r²SCAN, 9% in PBEsol and 21% in RPBE. Other stackings weren't checked, nor any hcp metal but Co. Cells half as long again moved 14 faults' energies by 1.2 mJ/m² (0.5%) on average, and at most by 9 (2.5%). A metal's expansion is an estimate, corrected by the finer mesh's stress and a guessed stiffness, and can differ by 0.05 Å from its relaxed structure's. The effect of strain or of carriers hasn't been checked against measurements.", "fault_energy_mJ_per_m2": {"r2SCAN": 182, "PBEsol": 155, "RPBE": 148, "LDA": 163}, "agreement": "The methods agree on the sign. They span 34, or 21% of their mean size.", "at_the_fault_r2SCAN": {"energy_for_each_cell_of_the_plane_meV": 78.6, "area_of_that_cell_ang2": 6.91, "on_the_coarser_mesh_mJ_per_m2": 188, "expansion_along_the_normal_ang": 0.04, "layers_by_cubic_or_hexagonal_stacking": "ccccchhcccc", "nearest_inequivalent_atoms": [{"element": "Al", "height_ang": -3.38, "stacking": "cubic", "neighbours_ang": "3 Al at 2.765, 3 Al at 2.776, 6 Al at 2.825", "bader_charge_e": 0.05}, {"element": "Al", "height_ang": -1.13, "stacking": "hexagonal", "neighbours_ang": "3 Al at 2.776, 3 Al at 2.787, 6 Al at 2.825", "bader_charge_e": -0.03}]}, "perfect_crystal_r2SCAN": {"space_group": "Fm-3m (225)", "unstrained_cell_to_which_the_indices_refer": {"a_ang": 3.995, "b_ang": 3.995, "c_ang": 3.995, "alpha": 90.0, "beta": 90.0, "gamma": 90.0}, "bulk_modulus_at_fixed_shape_and_sites_GPa": 92, "stress_xx_yy_zz_GPa_tension_positive": [-2.0, -2.0, -5.3], "atoms": [{"element": "Al", "neighbours_ang": "6 Al at 2.769, 6 Al at 2.825", "bader_charge_e": 0.0}]}, "structure_r2SCAN": {"space_group": "P-3m1 (164)", "cell_ang": [[2.825, 0.0, 0.0], [1.412, 2.446, 0.0], [0.0, 0.0, 24.649]], "atoms_ang": ["Al 0.000 0.000 -0.018", "Al 2.825 1.631 2.222", "Al 1.412 0.815 4.460", "Al 0.000 0.000 6.698", "Al 2.825 1.631 8.930", "Al 1.412 0.815 11.177", "Al 2.825 1.631 13.437", "Al 1.412 0.815 15.684", "Al 0.000 0.000 17.916", "Al 2.825 1.631 20.154", "Al 1.412 0.815 22.392"]}, "run_times": ["r²SCAN relaxation of the perfect crystal, in the DFT code (1 atoms): 9 s on 8 vCPUs (AMD EPYC).", "r²SCAN relaxation of a fault, with single points of it and of the perfect crystal, in the DFT code (11 atoms): 60 s on 16 vCPUs (AMD EPYC).", "PBEsol search for the perfect crystal's volume, in the DFT code (1 atoms): 4 s on 8 vCPUs (AMD EPYC).", "PBEsol single points on r²SCAN's structures, in the DFT code (11 atoms): 22 s on 16 vCPUs (AMD EPYC).", "RPBE search for the perfect crystal's volume, in the DFT code (1 atoms): 5 s on 8 vCPUs (AMD EPYC).", "RPBE single points on r²SCAN's structures, in the DFT code (11 atoms): 26 s on 16 vCPUs (AMD EPYC).", "LDA search for the perfect crystal's volume, in the DFT code (1 atoms): 4 s on 8 vCPUs (AMD EPYC).", "LDA single points on r²SCAN's structures, in the DFT code (11 atoms): 23 s on 16 vCPUs (AMD EPYC)."]}